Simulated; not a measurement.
{"formula": "LaPt4Si", "space_group": "Cmcm", "property": "plasma frequency and Fermi velocity", "method": {"name": "r²SCAN", "program": "The DFT code and BoltzTraP2 26.3.1", "known_error": "In our tests on 28 metals, its plasma frequencies missed the measured ones by 13% in the median and were mostly too high, most of all in the magnets Fe and FeSn, at 1.7 and 2.6 times the measured."}, "notes": ["BoltzTraP2 interpolated the bands from 452 irreducible k-points. The sums over the Fermi surface are at 300 K, without spin–orbit coupling. The plasma frequency is Drude's, unscreened. All electrons are taken to have one mean free path λ, which isn't calculated. Correlations that make electrons heavier are left out."], "caution": "The crystal's structure or ground state is in some doubt; see the notes after the results.", "values": {"plasma_frequency_eV": 3.55, "rms_fermi_velocity_1e5_m_per_s": 5.09, "resistivity_times_mean_free_path_1e-16_ohm_m2": 21.0, "lowest_plasma_frequency_eV": 2.66, "highest_plasma_frequency_eV": 4.77, "resistivity_times_mean_free_path_along_best_axis_1e-16_ohm_m2": 12.0, "resistivity_times_mean_free_path_along_worst_axis_1e-16_ohm_m2": 34.8}, "structure": {"cell": {"a": 4.01, "b": 15.565, "c": 6.789}, "sites": [["La", "4c", 0, 0.3981, 0.25], ["Pt", "4a", 0, 0, 0], ["Pt", "4c", 0, 0.5852, 0.25], ["Pt", "8f", 0, 0.1858, 0.0475], ["Si", "4c", 0, 0.7359, 0.25]], "relaxed_in": "r²SCAN", "starting_structure": "a calculated one from the Alexandria database"}, "ground_state": {"method": "r²SCAN", "program": "dft", "energy_above_hull_meV_per_atom": 121, "magnetic_order": "none"}, "notes_on_the_results": {"notes": ["The plasma frequency is 4.77 eV along c, 2.82 along a and 2.66 along b, with a root mean square of 3.55. On their own k-mesh, these sums have 0.33 states per eV and atom at the Fermi level.", "The resistivity times λ is 12.0 × 10⁻¹⁶ Ω m² along c, 32.7 along a and 34.8 along b, with a harmonic mean of 21.0.", "The remaining notes are on the crystal's structure and ground state.", "Another structure of this formula, one built by analogy with a form of LaNi₄Si, in space group Cmmm, lies 36 meV per atom below the crystal."]}, "run_times": {"this_property": ["r²SCAN single point with band energies, 5 runs (12 atoms, 240 k-points): from 9 s (bands at 201 k-points) to 37 s (bands at 320 k-points) on 16 vCPUs, summing to 95 s.", "BoltzTraP2, band interpolation and Boltzmann transport, 3 runs (12 atoms, 5 bands): from 4 s (80 irreducible k-points) to 5 s (452 irreducible k-points) on 4 vCPUs (AMD EPYC), summing to 14 s.", "Together these used 26 vCPU-minutes."]}}